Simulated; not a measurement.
{"material": "amorphous Ga₂O₃", "defect": "interstitial K", "method": "These results are calculated by density functional theory, in the hybrid HSE06 unless a key names another functional. The film is modelled by 6 periodic cells, with no surface, which were chosen from 8 for a low energy and a wide gap. First the learned potential PET-MAD-S 1.6 quenched them from the melt at about 50 K/ps, with springs to keep hot anions from pairing. r²SCAN then aged each by keeping whichever of over 100 local disturbances lowered it, and r²SCAN+rVV10 relaxed it to zero stress. Plain r²SCAN then relaxed its atoms once more. Each site is a random hollow of a cell. The film only relaxes about the defect, and isn't melted or annealed with it, so an impurity that was there during growth may be bonded otherwise. The search can move the defect by a bond or more, and to another place at each charge. Our plane-wave PAW DFT code relaxed each charge at fixed volume and spin, first in r²SCAN (500 eV) from distorted starts and from the neighbouring charges' structures, and then in HSE06 (450 eV) from the best of those, at the k-point (¼, ¼, ¼), with Γ too for the band edges. Spin–orbit coupling and zero-point motion are left out. Charged cells have Kumagai and Oba's correction, and vertical levels that of Gake et al., both in our own code, with the film's dielectric constants from perturbation theory in r²SCAN, at Γ in one to three of its cells.", "known_error": "In our tests, mostly on vacancies, H and main-group guests in oxides and nitrides, a site's thermodynamic level in HSE06 moved by 0.05 eV in VASP at the same structures (root mean square), by 0.2 in a cell four times as large, and by 0.2 with 60% more starts, which moved a mean of six sites by 0.1. Most hardly moved, and a few by 1 eV or more. Those starts moved HSE06's vertical levels by 0.4 eV, and formation energies in both HSE06 and r²SCAN by 0.2, apart from two sites in Si₃N₄. Where we compared them, HSE06's gaps of such cells lay from about 1.5 eV under measured ones (SiO₂ and AlN) to about 1 over (Nb₂O₅), so whether a level near an edge is in a real film's gap isn't settled.", "check_against_measurements": "In HSE06, eleven vertical levels in amorphous oxides were 0.9 eV from measured absorption, photoemission and detrapping energies (root mean square), which misses our bar of 0.6, though an absorption also has the attraction that these leave out. The error in a change was 1.2 eV, against 2.1 for predicting none. HSE06's thermodynamic levels in two silicate glasses failed against redox potentials in melts: under 80% of pairs were in order, and changes were worse than predicting none. A melt compensates each charge and these cells don't, and the errors follow the defect's charge, by about 1 eV for each unit.", "definitions": "A level is the Fermi level at which two relaxed charges are equal in energy, whatever barrier lies between them. A vertical level keeps the atoms of its first charge, and has no attraction between electron and hole. Each method's edges are its own highest filled and lowest empty levels of the same cell with nothing added. They can be tail states, and they and the film's own traps can lie on the miscoordinated atoms that a fast quench leaves. U is the level at which a charge gains an electron less that at which it loses one. It is given only at sites where every carrier is on or beside the defect, and the spin on the K changes in both steps with no bond between anions made or broken, so its mean needn't be the difference of the mean levels. A carrier counts as spread if under about half of it lies in a sphere of 15 atoms' volume. So small a cell can't hold a shallow, hydrogen-like state. A state with no unpaired electron is spin-restricted. Each method has its own state of each charge, which is the lowest that it found, except that one with a spread carrier has to be 0.7 eV lower to count, and one with a carrier trapped elsewhere 0.5 eV. Charges that weren't tried can be lower, as the film itself can trap further carriers. A bond is any contact within 0.45 Å of the covalent radii's sum that no third atom bridges at over 80°. Formation energies have the Fermi level at the method's own valence edge, and exchange atoms with bcc K. They leave out what the glass itself gained, where undoing the defect shows a gain. If the K held all the change, its formal valence would be the charge. An atom's spin or share is that in its Voronoi cell.", "charges_tried": ["+1", "0"], "site": "3 of 6", "place_angstrom": [3.92, 8.67, 10.08], "the_host_cells_atoms_by_number_of_bonds_in_r2scan": {"Ga": {"4": 22, "5": 18, "6": 2}, "O": {"2": 3, "3": 56, "4": 4}}, "structure_before_relaxing_made_from_the_r2scan_host": {"lattice_angstrom": [[10.806, -0.07, -0.035], [-0.07, 10.583, -0.112], [-0.035, -0.112, 10.745]], "positions_angstrom": {"Ga1": [9.25, 9.66, 7.67], "Ga2": [9.23, 6.94, 7.1], "Ga3": [9.33, 4.71, 9.43], "Ga4": [7.07, 9.95, 10.01], "Ga5": [5.19, 6.93, 9.35], "Ga6": [2.98, 9.05, 2.95], "Ga7": [3.52, 6.32, 3.69], "Ga8": [4.7, 2.98, 5.58], "Ga9": [5.3, 7.41, 1.64], "Ga10": [4.58, 8.32, 5.96], "Ga11": [6.98, 2.64, 0.25], "Ga12": [6.96, 1.22, 7.16], "Ga13": [1.47, 4.55, 2.58], "Ga14": [0.19, 9.32, 2.29], "Ga15": [6.44, 6.15, 4.71], "Ga16": [2.56, 6.43, 0.53], "Ga17": [10.35, 1.29, 6.19], "Ga18": [8.07, 5.56, 0.99], "Ga19": [10.37, 1.89, 3.12], "Ga20": [6.03, 4.12, 8.46], "Ga21": [1.74, 10.31, -0.12], "Ga22": [2.32, 7.9, 8.3], "Ga23": [1.24, 3.4, 8.19], "Ga24": [3.61, 5.46, 6.91], "Ga25": [7.68, 8.98, 5.11], "Ga26": [8.5, 3.92, 6.48], "Ga27": [1.06, 5.81, 5.72], "Ga28": [9.66, 6.29, 3.71], "Ga29": [7.96, 0.65, 2.39], "Ga30": [4.7, 3.48, 2.39], "Ga31": [4.65, 10.1, 8.8], "Ga32": [5.39, 0.29, 4.36], "Ga33": [8.11, 8.37, 2.28], "Ga34": [7.47, 3.68, 3.42], "Ga35": [2.36, 1.11, 4.75], "Ga36": [1.15, 9.05, 5.66], "Ga37": [2.24, 0.47, 7.78], "Ga38": [9.81, 0.41, 0.25], "Ga39": [1.0, 3.13, 0.18], "Ga40": [4.85, 0.37, 1.41], "Ga41": [10.54, 7.56, 10.1], "Ga42": [3.93, 2.06, 10.05], "O43": [7.3, 3.02, 7.6], "O44": [4.03, 2.16, 1.29], "O45": [7.8, 7.31, 4.15], "O46": [8.97, 5.25, 7.72], "O47": [2.43, 10.4, 5.97], "O48": [5.88, 9.41, 5.22], "O49": [7.6, 4.71, 5.08], "O50": [1.52, 7.55, 6.65], "O51": [6.42, -0.01, 8.35], "O52": [4.71, 4.01, 7.12], "O53": [0.65, 1.14, 10.65], "O54": [0.64, 2.98, 2.08], "O55": [6.47, 5.82, 8.82], "O56": [2.88, 5.59, 5.24], "O57": [3.67, 0.01, 10.57], "O58": [6.49, 3.72, 1.75], "O59": [2.41, 3.07, 9.69], "O60": [0.94, 1.73, 7.51], "O61": [1.57, 7.26, 9.98], "O62": [0.52, 1.32, 4.57], "O63": [8.13, 8.39, 6.76], "O64": [10.63, 9.95, 6.46], "O65": [3.3, 4.61, 2.74], "O66": [6.13, 0.89, 2.8], "O67": [9.85, 7.72, 2.46], "O68": [3.65, 0.28, 3.68], "O69": [5.66, 8.67, 9.78], "O70": [8.1, 9.8, 3.56], "O71": [9.49, 6.14, 10.61], "O72": [8.54, 1.73, 0.84], "O73": [4.73, 9.13, 1.98], "O74": [5.32, 6.62, 6.1], "O75": [4.41, 6.54, 0.26], "O76": [7.93, 4.1, 10.45], "O77": [6.15, 0.88, 0.12], "O78": [3.61, 6.48, 8.43], "O79": [10.01, 7.96, 8.4], "O80": [10.68, 3.52, 9.43], "O81": [7.88, 9.71, 0.99], "O82": [1.64, 4.89, 7.27], "O83": [8.57, 0.55, 6.6], "O84": [5.33, 6.34, 3.2], "O85": [2.98, 2.71, 5.21], "O86": [10.66, 9.24, 0.26], "O87": [1.43, 5.0, 0.78], "O88": [1.9, 9.82, 1.63], "O89": [10.09, 0.29, 2.22], "O90": [3.86, 1.15, 8.33], "O91": [1.13, 9.03, 3.87], "O92": [0.55, 5.44, 3.86], "O93": [7.11, 7.12, 1.27], "O94": [5.56, 3.56, 4.05], "O95": [5.72, 1.45, 5.79], "O96": [3.53, 8.1, 4.49], "O97": [8.68, 5.05, 2.66], "O98": [2.68, 7.2, 2.23], "O99": [8.57, 2.17, 3.53], "O100": [9.99, 3.09, 6.06], "O101": [3.92, 8.87, 7.59], "O102": [8.78, 10.36, 9.31], "O103": [1.69, 9.66, 8.81], "O104": [5.48, 3.07, 9.85], "O105": [10.1, 6.5, 5.55], "K106": [3.92, 8.67, 10.08]}}, "gap_in_hse06_ev": 3.79, "gap_in_r2scan_ev": 2.62, "levels": [{"charges": "+1/0", "above_valence_edge_in_hse06_ev": null, "below_conduction_edge_in_hse06_ev": null, "notes_on_hse06": ["Here there is no value, as a carrier is spread over the cell at charge 0."]}], "states_in_hse06": [{"charge": "+1", "unpaired_electrons": 0, "lowest_of_the_charges_tried_at_fermi_levels": "throughout the gap", "formation_energy_in_r2scan_ev": -1.09, "correction_included_in_hse06_ev": 0.37, "bonds_of_the_added_K": "O at 2.44, O at 2.45, O at 2.56, O at 2.57, O at 2.62, O at 2.64, O at 2.84, O at 3.01 Å", "unpaired_electrons_tried_in_either_method": [0], "starts": {"HSE06": 2, "r²SCAN": 6}, "largest_force_ev_per_angstrom": 0.043, "relaxed_positions_of_atoms_that_moved_over_0.15_angstrom": {"Ga4": [6.94, 10.03, 10.03], "Ga7": [3.36, 6.25, 3.73], "Ga10": [4.58, 8.01, 5.84], "Ga11": [6.69, 2.72, 0.47], "Ga12": [7.1, 1.38, 6.99], "Ga15": [6.45, 5.77, 4.65], "Ga19": [10.51, 1.77, 3.05], "Ga21": [1.48, 10.58, -0.04], "Ga23": [0.86, 3.35, 8.01], "Ga24": [3.34, 5.19, 7.18], "Ga25": [7.49, 8.67, 5.01], "Ga26": [8.71, 4.0, 6.49], "Ga30": [4.98, 4.08, 2.68], "Ga31": [4.97, 9.99, 8.08], "Ga34": [8.13, 3.74, 3.32], "Ga38": [9.56, 0.39, 0.28], "Ga40": [4.69, 0.91, 1.69], "Ga42": [3.87, 2.07, 9.89], "O43": [7.34, 3.16, 7.43], "O44": [4.87, 2.76, 1.44], "O45": [7.74, 7.1, 4.02], "O49": [8.04, 4.66, 4.94], "O51": [6.59, 0.22, 8.25], "O52": [4.64, 3.94, 7.29], "O53": [0.32, 1.25, 10.64], "O56": [2.98, 5.7, 5.46], "O57": [3.14, 0.91, 11.19], "O58": [6.85, 4.14, 2.03], "O59": [2.32, 3.04, 9.51], "O65": [3.2, 4.52, 2.97], "O66": [6.14, 0.94, 2.94], "O68": [3.67, 0.37, 3.55], "O69": [5.78, 8.67, 9.33], "O70": [7.96, 9.66, 3.56], "O72": [8.23, 1.71, 0.96], "O73": [4.78, 9.01, 2.15], "O74": [5.7, 6.62, 6.05], "O77": [5.79, 0.69, 0.15], "O82": [1.49, 4.91, 7.32], "O83": [8.72, 0.69, 6.59], "O84": [5.2, 6.1, 3.13], "O88": [1.88, 9.67, 1.52], "O90": [3.91, 0.87, 8.42], "O92": [0.7, 5.55, 3.89], "O94": [5.63, 3.99, 4.43], "O97": [9.19, 5.04, 2.49], "O99": [8.77, 2.08, 3.62], "O100": [10.26, 3.13, 6.44], "O101": [3.88, 8.74, 7.38], "O103": [1.85, 9.67, 8.98], "K106": [3.78, 9.07, 10.65]}}, {"charge": "0", "unpaired_electrons": 1, "carriers": "some spread over the cell", "bonds_of_the_added_K": "O at 2.43, O at 2.45, O at 2.56, O at 2.56, O at 2.62, O at 2.64, O at 2.86, O at 3.01 Å", "atoms_with_most_spin": [{"atom": "Ga40", "spin": 0.02, "from_the_added_atom_angstrom": 3.0, "bonds": "O at 1.87, O at 1.92, O at 1.93, O at 1.96, O at 2.18 Å"}], "unpaired_electrons_tried_in_either_method": [1], "starts": {"HSE06": 3, "r²SCAN": 12}, "largest_force_ev_per_angstrom": 0.025, "relaxed_positions_of_atoms_that_moved_over_0.15_angstrom": {"Ga4": [6.94, 10.04, 10.04], "Ga7": [3.35, 6.25, 3.74], "Ga10": [4.58, 8.0, 5.85], "Ga11": [6.68, 2.71, 0.47], "Ga12": [7.1, 1.39, 7.0], "Ga15": [6.45, 5.77, 4.66], "Ga19": [10.51, 1.77, 3.06], "Ga21": [1.48, 10.59, -0.05], "Ga23": [0.86, 3.35, 8.0], "Ga24": [3.34, 5.19, 7.2], "Ga25": [7.49, 8.67, 5.02], "Ga26": [8.72, 4.0, 6.49], "Ga30": [4.98, 4.08, 2.69], "Ga31": [4.97, 10.0, 8.07], "Ga34": [8.12, 3.74, 3.32], "Ga38": [9.56, 0.39, 0.29], "Ga40": [4.67, 0.92, 1.69], "Ga42": [3.86, 2.08, 9.88], "O43": [7.35, 3.16, 7.44], "O44": [4.85, 2.77, 1.44], "O45": [7.74, 7.1, 4.02], "O49": [8.05, 4.67, 4.93], "O51": [6.59, 0.24, 8.27], "O52": [4.65, 3.95, 7.3], "O53": [0.32, 1.25, 10.63], "O56": [2.98, 5.7, 5.47], "O57": [3.14, 0.92, 11.18], "O58": [6.85, 4.13, 2.03], "O59": [2.32, 3.05, 9.5], "O60": [0.97, 1.59, 7.58], "O65": [3.19, 4.52, 2.98], "O66": [6.14, 0.95, 2.95], "O68": [3.66, 0.38, 3.55], "O69": [5.78, 8.68, 9.33], "O70": [7.98, 9.67, 3.57], "O72": [8.23, 1.72, 0.97], "O73": [4.77, 9.01, 2.15], "O74": [5.7, 6.61, 6.06], "O77": [5.8, 0.72, 0.16], "O82": [1.49, 4.92, 7.33], "O83": [8.71, 0.69, 6.6], "O84": [5.2, 6.1, 3.14], "O85": [2.99, 2.7, 5.39], "O88": [1.88, 9.67, 1.52], "O90": [3.91, 0.87, 8.42], "O92": [0.69, 5.55, 3.9], "O94": [5.62, 3.98, 4.44], "O97": [9.19, 5.04, 2.48], "O99": [8.76, 2.08, 3.63], "O100": [10.27, 3.13, 6.44], "O101": [3.88, 8.75, 7.38], "O103": [1.84, 9.67, 8.98], "K106": [3.78, 9.07, 10.65]}}]}